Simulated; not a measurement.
{"formula": "Ca4HgSn2", "space_group": "R-3m", "property": "plasma frequency and Fermi velocity", "method": {"name": "r²SCAN", "program": "The DFT code and BoltzTraP2 26.3.1", "known_error": "In our tests on 28 metals, its plasma frequencies missed the measured ones by 13% in the median and were mostly too high, most of all in the magnets Fe and FeSn, at 1.7 and 2.6 times the measured."}, "notes": ["BoltzTraP2 interpolated the bands from 290 irreducible k-points. The sums over the Fermi surface are at 300 K, without spin–orbit coupling. The plasma frequency is Drude's, unscreened. All electrons are taken to have one mean free path λ, which isn't calculated. Correlations that make electrons heavier are left out."], "caution": "Some of these results are doubtful; see the notes after them.", "structure": {"cell": {"a": 5.375, "c": 26.299}, "sites": [["Ca", "6c", 0, 0, 0.1245], ["Ca", "6c", 0, 0, 0.3748], ["Hg", "3a", 0, 0, 0], ["Sn", "6c", 0, 0, 0.2481]], "relaxed_in": "r²SCAN", "starting_structure": "a calculated one from the Alexandria database"}, "values": {"plasma_frequency_eV": 0.29, "rms_fermi_velocity_1e5_m_per_s": 2.46, "resistivity_times_mean_free_path_1e-16_ohm_m2": null, "lowest_plasma_frequency_eV": 0.26, "highest_plasma_frequency_eV": 0.32, "resistivity_times_mean_free_path_along_best_axis_1e-16_ohm_m2": null, "resistivity_times_mean_free_path_along_worst_axis_1e-16_ohm_m2": null}, "ground_state": {"method": "r²SCAN", "program": "dft", "energy_above_hull_meV_per_atom": 8, "magnetic_order": "none"}, "notes_on_the_results": {"notes": ["The plasma frequency is 0.26 eV in the ab plane and 0.32 along c, with a root mean square of 0.29. On their own k-mesh, these sums have 0.016 states per eV and atom at the Fermi level.", "The resistivity times λ is 1800 × 10⁻¹⁶ Ω m² in the ab plane and 1300 along c, with a harmonic mean of 1600. A product of over 999 isn't given as a value, since it is only rough, and the k-mesh's noise can make it far too low.", "In this method it has few carriers, whose number rests on a slight overlap of the bands, so these figures are only rough.", "The remaining notes are on the crystal's structure and ground state.", "The ground state's bands, in r²SCAN, touch or overlap only slightly, and that functional can close a real gap."]}, "run_times": {"this_property": ["r²SCAN single point with band energies, 2 runs (7 atoms, 108 k-points): 17 s (bands at 48 k-points) and 28 s (bands at 98 k-points) on 4 vCPUs (Intel Xeon).", "r²SCAN single point with band energies, 3 runs (7 atoms, 108 k-points): from 9 s (bands at 290 k-points) to 13 s (bands at 320 k-points) on 16 vCPUs (Intel Xeon), summing to 35 s.", "BoltzTraP2, band interpolation and Boltzmann transport, 3 runs (7 atoms, 2 bands): from 2 s (48 irreducible k-points) to 2 s (290 irreducible k-points) on 4 vCPUs (Intel Xeon), summing to 6 s.", "Together these used 13 vCPU-minutes."]}}